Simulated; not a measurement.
{"formula": "NaPdHg", "space_group": "Imma", "property": "optical response and colour of a metal", "method": {"name": "r²SCAN", "program": "dft", "known_error": "In our tests on 21 metals, its reflectance near 633 nm missed the measured one by 4 percentage points in the median, but by 19 to 28 in copper, TiN and AuAl₂, and in an earlier test by 38 in VN."}, "notes": ["The spectrum is that of independent particles, without local fields or spin–orbit coupling. The free electrons' damping isn't calculated, but taken as 0.1 eV. The transitions between bands are smeared by 0.1 eV, and their lifetimes, which would smooth peaks and dips, are left out.", "A reflectance is a flat surface's at normal incidence, and the colour is that of its mirror reflection in daylight. They and ε are means over polarisations. The film is free-standing and has that mean ε, and the sunlight is AM1.5G. The sphere is far smaller than the wavelength, and a value for a range is a mean over photon energy.", "The lowest plasmon is taken as the first energy at which ε₁ rises through zero with an ε₂ under 2, or under 5 if that zero is sharp. The strongest peak of energy loss can lie far higher."], "structure": {"cell": {"a": 5.6, "b": 5.911, "c": 7.484}, "sites": [["Na", "4e", 0, 0.25, 0.6108], ["Pd", "4c", 0.25, 0.25, 0.25], ["Hg", "4a", 0, 0, 0]], "relaxed_in": "r²SCAN", "starting_structure": "a calculated one from the Alexandria database"}, "values": {"unscreened_plasma_energy_of_free_electrons_eV": 5.11, "least_unscreened_plasma_energy_over_polarisations_eV": 4.65, "polarisation_of_plasmon_and_onset": "along b", "lowest_plasmon_eV": 7.02, "interband_onset_eV": null, "reflectance_percent": {"450 nm": 56, "550 nm": 61, "633 nm": 62, "650 nm": 63}, "permittivity_at_633_nm": {"ε1": -8.5, "ε2": 14}, "interband_ε2": {"0.5 eV": 39, "0.75 eV": 20, "1 eV": 17, "1.25 eV": 23, "1.5 eV": 25, "2 eV": 13, "3 eV": 6.9, "5 eV": 2.9}, "plasmonic_quality_−ε1/ε2_at_633_nm": 0.63, "colour_CIELAB": {"L*": 82, "a*": 0, "b*": 4, "C*": 4}, "sunlight_absorbed_by_an_opaque_piece_percent": 36, "daylight_through_a_10_nm_film_percent": 35, "width_of_hyperbolic_range_eV": 0.0, "absorption_of_a_small_sphere_in_water_um2_per_um3": {"400 to 700 nm": 27, "700 to 1350 nm": 5.8}, "mean_interband_ε2_from_800_to_2500_nm": 23}, "ground_state": {"method": "r²SCAN", "program": "dft", "energy_above_hull_meV_per_atom": 0, "magnetic_order": "none"}, "notes_on_the_results": {"notes": ["The free electrons' plasma energy is 5.11 eV (4.6 along a, 5.3 along b and 5.3 along c). The plasmon is given for light polarised along b, where the crystal conducts best. With the transitions between bands, the lowest plasmon lies at 7.02 eV, where that polarisation's ε₁ rises through zero and ε₂, with the free electrons' part, is 1.3. By axis, the lowest plasmons are: 5.42 eV (a zero at 0.92 eV is too damped) along a, 7.02 eV along b and 6.05 eV along c.", "Up to 8 eV, the mean ε₂ of the transitions between bands has a local peak of 25 at 1.4 eV. For light polarised along b, the ε₂ of the transitions between bands is already over 1 at 0.3 eV, the lowest energy that is looked at, so no onset is given. A clear window, in which it stays under 1 just above the plasmon, is looked for only where the plasmon lies under 5 eV.", "At 633 nm, by axis, ε is −12 + 14i along a, −5.3 + 11i along b and −8.4 + 16i along c. Depending on the polarisation, it reflects 69% along a, 56% along b and 63% along c, a contrast of 13 points.", "The absorption of a small sphere of it in water has no strong, clear peak between 0.5 and 5 eV, but rises to 111 μm² per μm³ by 5 eV. The sphere's plasmon needs ε₁ near −3.5 and a small ε₂.", "From 5.43 eV to 7.01 eV, ε₁ is negative for one polarisation and positive for another, and that is the widest of several such stretches. But to count as hyperbolic it has to be larger in size than ε₂ in both, and no such range is 0.05 eV wide. Within that stretch it comes nearest at 6.32 eV, where ε is 0.92 + 2.1i along a, −0.92 + 1.6i along b and 0.28 + 1.8i along c."]}, "run_times": {"this_property": ["r²SCAN single point with independent-particle optics (6 atoms, 8×8×8 k-mesh, 94 bands, k·p interpolation between the k-points): 99 s on 4 vCPUs (Intel Xeon)."]}}